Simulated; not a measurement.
{"formula": "SrMg5Sb4", "space_group": "P-3m1", "property": "Mössbauer parameters", "of": {"nucleus": "121Sb"}, "method": {"name": "r²SCAN+rVV10", "program": "dft", "known_error": "In our tests its isomer shifts missed 16 measured ones by 0.5 mm/s on average, and its quadrupole couplings missed 83 measured ones of various elements, three of them Sb's, by 10% in the median."}, "notes": ["The parameters are for atoms at rest. Velocities are for the γ ray of 37.13 keV. The coupling is eQVzz, for the ground level's tabulated quadrupole moment Q of −543 mb (Stone, IAEA, INDC(NDS)-0833, 2021). A site's number counts its element's sites in the structure's order.", "The isomer shift is against InSb, from the density at the nucleus by a straight line that is fitted to the measured shifts of 16 sites. In our tests that line put InSb itself at +0.47 mm/s, and not at zero. How well it ranks similar crystals hasn't been tested.", "Spin–orbit coupling is left out, which can move the gradients at and beside Sb. In our tests it moved some heavy elements' by next to nothing, and Bi's in Bi₂Se₃ by over half.", "The remaining notes are on the crystal's structure and ground state.", "Without spin–orbit coupling, a narrow gap in r²SCAN+rVV10 of a compound of Sb, Te, Hg or Tl can be too wide as well as too narrow.", "With spin–orbit coupling a gap in r²SCAN+rVV10 is usually too narrow, so it needn't be nearer the real one than the gap without."], "values": {"sites": {"Sb1": {"isomer_shift_mm_per_s": 1.28, "quadrupole_coupling_mm_per_s": -0.16, "Vzz_1e21_V_per_m2": 0.36, "asymmetry": 0, "Vzz_axis": "along c (towards a neighbouring Mg)"}, "Sb2": {"isomer_shift_mm_per_s": 1.59, "quadrupole_coupling_mm_per_s": -1.07, "Vzz_1e21_V_per_m2": 2.44, "asymmetry": 0, "Vzz_axis": "along c (towards a neighbouring Mg)"}}, "mean_isomer_shift_mm_per_s": 1.43}, "structure": {"cell": {"a": 4.63, "c": 15.051}, "sites": [["Sr", "1a", 0, 0, 0], ["Mg", "1b", 0, 0, 0.5], ["Mg", "2d", "1/3", "2/3", 0.1972], ["Mg", "2d", "1/3", "2/3", 0.6722], ["Sb", "2d", "1/3", "2/3", 0.3914], ["Sb", "2d", "1/3", "2/3", 0.8648]], "relaxed_in": "r²SCAN+rVV10", "starting_structure": "a calculated one, made by putting other elements into a structure from the Materials Project or the Crystallography Open Database and relaxing it with the learned potential PET-OMat"}, "ground_state": {"method": "r²SCAN+rVV10", "program": "dft", "energy_above_hull_meV_per_atom": 8, "magnetic_order": "none"}, "notes_on_the_results": {"notes": ["By Löwdin's projections, Sb1's valence shell holds 1.81 s and 4.95 p electrons, of which the p orbital along the axis of Vzz holds 1.63 electrons, and the two across it 1.66 each on average; Sb2's valence shell holds 1.64 s and 4.67 p electrons, of which the p orbital along the axis of Vzz holds 1.55 electrons, and the two across it 1.56 each on average. These counts move charge from anions to cations, so they compare only between sites with like neighbours, and to about 0.03 electron. In our tests an imbalance of under 0.2 electron followed the gradient poorly. In a few test crystals an s electron was worth about −19 mm/s of shift, and a p electron +1."]}, "run_times": {"this_property": ["r²SCAN+rVV10 single point with electric field gradients (10 atoms, 192 k-points): 15 s on 4 vCPUs (AMD EPYC).", "r²SCAN+rVV10 single point (10 atoms, 192 k-points): 21 s on 4 vCPUs (AMD EPYC).", "Together these used 2.4 vCPU-minutes."]}}